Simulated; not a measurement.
{"formula": "Tb5Mg24", "space_group": "I-43m", "property": "relaxed structure and formation energy", "method": {"name": "r²SCAN", "program": "our DFT code", "known_error": "On compounds of trivalent lanthanides with 4f in the core in our tests, it missed measured volumes by 1.5% and five formation enthalpies by 0.1 eV per atom on average. Its competing phases and elements may have used any of our builds. Put on one zero, their energies agreed within 0.13 meV per atom in nine of ten, but about one magnetic run in fifty ended in another state."}, "notes": ["A learned potential took the relaxation's first steps, and DFT finished it. No distortion of lower symmetry was looked for, except any that an order of spins or orbitals brings, so the crystal may be unstable against one.", "The hull is built from a list of measured and predicted phases of these elements, in the same method. Most of those were relaxed by a learned potential and then loosely by DFT, which in a few left the potential's cell as it was.", "The states at the Fermi level are averaged over about 0.1 eV.", "A label such as Tb1 counts that element's sites, in the structure's order.", "The formation energy is relative to hcp Tb (taken without spin, though weak 5d moments would lower that metal by about 20 meV per atom in r²SCAN with 4f frozen) and hcp Mg.", "Our list of phases has no other structure of this formula, so none was compared.", "Tb is calculated as trivalent, with its 4f electrons held in the core, so their moment and levels are left out. Its PAW file is pslibrary's, regenerated with an added f projector that was set by agreement with VASP.", "Holding 4f in the core leaves false steps in formation energy from one lanthanide to the next. The energy above the hull mostly cancels these steps. A frozen 4f shell overstates the lanthanides' contraction."], "values": {"formation_energy_eV_per_atom": -0.06, "energy_above_hull_meV_per_atom": 13, "band_gap_eV": 0.0, "states_at_fermi_level_per_eV_per_atom": 0.61, "unenhanced_sommerfeld_coefficient_mJ_per_K2_per_mol_of_atoms": 1.45, "density_g_per_cm3": 3.21, "volume_Å3_per_atom": 24.55, "magnetic_order_without_4f_moments": "none", "dimensions_of_bonding": 3, "is_polar": false, "nearest_neighbours_Å": {"Mg–Mg": 2.86, "Tb–Mg": 3.23}, "neighbours": {"Tb1": "12 Mg at 3.47 Å and 4 Tb at 3.65 Å", "Tb2": "15 Mg at 3.23 to 3.65 Å and 1 Tb at 3.65 Å", "Mg1": "8 Mg at 2.86 to 3.42 Å and 4 Tb (3 at 3.47 and 1 at 3.56 Å) [distorted icosahedron]", "Mg2": "11 Mg at 2.95 to 3.42 Å and 2 Tb at 3.23 and 3.65 Å"}, "lowest_mixture_of_other_formulas": [{"formula": "TbMg3", "space_group": "Fm-3m", "share_of_atoms": 0.69, "formation_energy_eV_per_atom": -0.106, "structure_is_from": "the Materials Project"}, {"formula": "Mg", "share_of_atoms": 0.31}], "energy_above_that_mixture_meV_per_atom": 13}, "structure": {"cell": {"a": 11.25}, "sites": [["Tb", "2a", 0, 0, 0], ["Tb", "8c", 0.1873, 0.1873, 0.1873], ["Mg", "24g", 0.09, 0.09, 0.7187], ["Mg", "24g", 0.1434, 0.1434, 0.468]], "relaxed_in": "r²SCAN", "before_relaxation": {"source": "a calculated one from the Materials Project", "space_group": "I-43m", "cell": {"a": 11.235}, "sites": [["Tb", "2a", 0, 0, 0], ["Tb", "8c", 0.1885, 0.1885, 0.1885], ["Mg", "24g", 0.0893, 0.0893, 0.7203], ["Mg", "24g", 0.143, 0.143, 0.4699]]}}, "notes_on_the_results": {"notes": ["The relaxed crystal is itself among the listed phases, one from the Materials Project, and the Materials Project or the COD lists a sample in its space group.", "No moments survive from a start with parallel spins. The first, coarse run had moments, which died in the relaxation."]}, "run_times": {"relaxation_and_ground_state": ["The learned potential PET-OMat, first guess at the structure, which DFT may not use (29 atoms): 7 s on 4 vCPUs (Intel Xeon).", "Our DFT code, r²SCAN single point, 2 runs (29 atoms): 26 s (4×4×4 k-mesh, light settings) and 88 s (3×3×3 k-mesh, spin-polarised) on 4 vCPUs (AMD EPYC).", "Our DFT code, r²SCAN single point, 2 runs (29 atoms): 19 s (5×5×5 k-mesh) and 41 s (4×4×4 k-mesh, spin-polarised, light settings) on 16 vCPUs (AMD EPYC).", "Our DFT code, r²SCAN relaxation, 2 runs (29 atoms, 4×4×4 k-mesh, spin-polarised, 4 steps): 43 to 54 s each on 16 vCPUs (AMD EPYC).", "Our DFT code, r²SCAN single point with band energies (29 atoms, 4×4×4 k-mesh, bands at 32 k-points): 28 s on 16 vCPUs (AMD EPYC).", "Together these used 57 vCPU-minutes."]}}